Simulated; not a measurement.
{"formula": "Bi13O20", "space_group": "I23", "property": "a calculation that gave no result", "of": {"calculation": "the phonons' Boltzmann equation", "settings": {"functional": "r2SCAN", "temperature": 300, "grain": 100}}, "method": {"name": "the phonons' Boltzmann equation, for the crystal as relaxed in r²SCAN", "program": "dft"}, "notes": ["The remaining notes are on the crystal's structure and ground state.", "r²SCAN can choose the wrong magnetic order, or give one to a crystal that really has none."], "caution": "The crystal's structure or ground state is in some doubt; see the notes after the results.", "structure": {"cell": {"a": 10.322}, "sites": [["Bi", "2a", 0, 0, 0], ["Bi", "24f", 0.016, 0.1772, 0.6789], ["O", "8c", 0.1187, 0.1187, 0.1187], ["O", "8c", 0.3133, 0.3133, 0.3133], ["O", "24f", 0.0091, 0.3665, 0.2584]], "relaxed_in": "r²SCAN", "starting_structure": "a calculated one from the Materials Project"}, "ground_state": {"method": "r²SCAN", "program": "dft", "energy_above_hull_meV_per_atom": 24, "magnetic_order": "ferromagnetic", "kind_of_order_is_decided_in_this_method": false}, "notes_on_the_results": {"notes": ["The conductivity isn't settled, since in 1 of the first 2 pairs of displaced supercells the electrons settled with other magnetic moments than the crystal's at rest.", "The remaining notes are on the crystal's structure and ground state.", "The magnetic order is undecided, since the lowest states are too close to rank with confidence.", "The gap depends on the order: in r²SCAN and on the same k-points, another state, with opposed spins and no net moment, has a gap that is 0.06 eV wider.", "Where a spin is spread over several atoms, as here, the gap in r²SCAN was typically about half of HSE06's in our tests."]}, "run_times": {"this_calculation": ["Drawing of randomly displaced supercells: 2 s on 4 vCPUs (AMD EPYC).", "r²SCAN single point, 4 runs (spin-polarised): from 35 s (99 atoms, 4 k-points) to 62 s (165 atoms, 2 k-points) on 16 vCPUs (AMD EPYC), summing to 3.2 min.", "Together these used 51 vCPU-minutes."]}}